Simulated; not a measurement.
{"formula": "Ag3VO4", "space_group": "C2/c", "property": "large polarons", "method": {"name": "r²SCAN, by Fröhlich's model and Feynman's solution of it, from the band masses, the Born charges and the vibrations at Γ", "program": "dft", "known_error": "In our tests on six simple semiconductors and halides, the electrons' coupling lay within 20% of the value that follows from measurements in five (listed by Devreese, arXiv:cond-mat/0004497) and was half of it in CuCl (whose measured phonon we took from memory), and holes, edges of d or f bands and compounds of Pb, Bi or Po weren't tested."}, "notes": ["Masses are in electron masses, at the polar phonons' energy from each band edge, and α is the Fröhlich coupling. The model leaves out short-range forces, which can trap a carrier whatever its α.", "Here k is in the reciprocal vectors of the cell that is given.", "The remaining notes are on the crystal's structure and ground state.", "r²SCAN puts Cu's and Ag's filled d levels too high, so such a compound's gap is typically 0.8 to 1.5 eV too narrow, and can close."], "caution": "Some of these results are doubtful; see the notes after them.", "structure": {"cell": {"a": 10.083, "b": 4.986, "c": 10.202, "beta": 115.64}, "sites": [["Ag", "4a", 0, 0, 0], ["Ag", "8f", 0.2378, 0.4528, 0.0945], ["V", "4e", 0, 0.5358, 0.25], ["O", "8f", 0.0931, 0.3329, 0.3979], ["O", "8f", 0.1207, 0.2653, 0.7127]], "relaxed_in": "r²SCAN", "starting_structure": "a measured one from the Crystallography Open Database"}, "values": {"electron_frohlich_coupling": 2.25, "electron_polaron_binding_meV": 78, "electron_polaron_mass_m_e": 2.7, "hole_frohlich_coupling": 2.16, "hole_polaron_binding_meV": 75, "hole_polaron_mass_m_e": 2.1, "mean_longitudinal_polar_phonon_meV": 34}, "ground_state": {"method": "r²SCAN", "program": "dft", "energy_above_hull_meV_per_atom": 0, "magnetic_order": "none"}, "notes_on_the_results": {"notes": ["ε∞ is 5.70 and ε₀ is 10.4, and 1/ε∞ − 1/ε₀, as a mean over directions, is 0.0794. The longitudinal polar modes that screen most lie between 8 and 101 meV. One mean stands for them only roughly.", "Electrons, at a point near k = (0, 0.13, 0): the conductivity mass is 1.7, and α uses ⟨√m⟩² = 1.6. Summed over the polar modes, α is 2.25, and with a mean phonon of 34 meV the length √(ħ/2mω) is 8.5 Å. The polaron is bound by 78.2 meV, and its mass is 2.7. By direction and band, the masses run from about 0.88 to 2.8 or more, so one mass stands for them only roughly.", "Holes, at a point near k = (0, 0.59, 0): the conductivity mass is 1.3, and α uses ⟨√m⟩² = 1.4. Summed over the polar modes, α is 2.16, and with a mean phonon of 34 meV the length √(ħ/2mω) is 8.9 Å. The polaron is bound by 74.9 meV, and its mass is 2.1. With the band's anisotropy, the coupling adds to the polaron's mass, to first order, as α = 2.43 would in a round band. By direction and band, the masses run from about 0.68 to 2.4 or more, so one mass stands for them only roughly.", "Each band within 0.12 eV of an edge is calculated out to 0.4 Å⁻¹ from it, and interpolated smoothly between the calculated directions. The conductivity mass is from the carriers' mean squared speed in those bands, by Boltzmann's weights. Their kT is set to two fifths of the phonons' energy, so that a parabolic band's current would be carried at that energy.", "For the coupling and the range of masses, a band is taken as a parabola in each direction, which understates α and the polaron's mass where it flattens further out. Where it doesn't reach the phonons' energy, the parabola is fitted where it comes nearest to that, and is rough. In the coupling, a split-off band counts by its Boltzmann factor at 300 K, or is left out if it's over 0.04 eV away and flat in some direction. A polaron's mass is the conductivity mass times the factor that Feynman's whole solution gives for the ellipsoid that best fits its band.", "With so narrow a calculated gap, ε∞ and a light band's mass can be far off, and the polarons' values with them."]}, "run_times": {"this_property": ["r²SCAN DFPT Γ-point phonons, permittivity and Born charges with their ground state (16 atoms, 120 k-points, further k-points of its own for the field's response): 2.8 min on 16 vCPUs (AMD EPYC).", "r²SCAN single point with band energies, 2 runs (16 atoms, 50 k-points, bands at 197 k-points): 17 to 21 s each on 16 vCPUs (AMD EPYC).", "r²SCAN single point with band energies (16 atoms, 50 k-points, bands at 1 k-point): 6 s on 4 vCPUs (AMD EPYC).", "Together these used 55 vCPU-minutes."]}}